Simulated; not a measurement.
{"formula": "PbCdOS", "space_group": "P6_3mc", "property": "effective masses", "method": {"name": "r²SCAN without spin–orbit coupling or phonons, as the bare bands' conductivity masses, averaged over each edge's carriers at 300 K", "program": "The DFT code and BoltzTraP2 26.3.1", "known_error": "Without spin–orbit coupling, masses in compounds of Tl, Pb, Bi, Po or At can be far off, and in our tests on two lead chalcogenides were about four times the measured ones or more."}, "notes": ["A carrier's mass is the harmonic mean over directions.", "The distance to the next band is the least at one k-point, among the states within 0.1 eV of the edge.", "Spin–orbit coupling on its heavy atoms can change the masses markedly.", "Coordinates of k are in the reciprocal axes of the conventional cell.", "The remaining notes are on the crystal's structure and ground state.", "The gap of an oxide of Zn, Cd, In or tetravalent Sn in r²SCAN is often half the real one.", "With spin–orbit coupling a gap in r²SCAN is usually too narrow, so it needn't be nearer the real one than the gap without."], "caution": "Some of these results are doubtful; see the notes after them.", "values": {"electron_mass_mₑ": 0.41, "electron_masses_by_direction_mₑ": {"in the ab plane": 0.37, "along c": 0.55}, "electron_density_of_states_mass_mₑ": 0.44, "effective_density_of_conduction_states_at_300_K_per_cm3": 7.2e+18, "conduction_bottom_at": "Γ", "distance_to_the_next_conduction_band_eV": 0.49, "hole_mass_mₑ": 1.3, "hole_masses_by_direction_mₑ": {"in the ab plane": 1.1, "along c": 2.1}, "hole_density_of_states_mass_mₑ": 4.5, "effective_density_of_valence_states_at_300_K_per_cm3": 2.4e+20, "valence_top_at": "near k = (0.25, 0.25, 0)", "distance_to_the_next_valence_band_eV": 0.0}, "structure": {"cell": {"a": 3.962, "c": 12.798}, "sites": [["Pb", "2b", "1/3", "2/3", 0], ["Cd", "2a", 0, 0, 0.2358], ["O", "2a", 0, 0, 0.067], ["S", "2b", "1/3", "2/3", 0.3209]], "relaxed_in": "r²SCAN", "starting_structure": "a calculated one from the Open Quantum Materials Database"}, "ground_state": {"method": "r²SCAN", "program": "dft", "energy_above_hull_meV_per_atom": 91, "magnetic_order": "none"}, "notes_on_the_results": {"notes": ["With spin–orbit coupling the conduction bottom is at a point near k = (0.35, 0, 0), so the electrons' masses may differ from these."]}, "run_times": {"this_property": ["r²SCAN single point with band energies, 2 runs (8 atoms, 72 k-points): 8 s (bands at 1 k-point) and 15 s (bands at 48 k-points) on 4 vCPUs (Intel Xeon).", "r²SCAN single point with band energies, 4 runs (8 atoms, 72 k-points): from 9 s (bands at 241 k-points) to 23 s (bands at 320 k-points) on 16 vCPUs (Intel Xeon), summing to 67 s.", "BoltzTraP2, band interpolation and Boltzmann transport (8 atoms, 7 bands, 490 irreducible k-points): 8 s on 4 vCPUs (AMD EPYC).", "Together these used 20 vCPU-minutes."]}}